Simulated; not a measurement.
{"formula": "Th3WN6", "space_group": "Cmc2_1", "property": "spin–orbit splittings at the band edges", "method": {"name": "r²SCAN with spin–orbit coupling", "program": "dft", "known_error": "In our tests on 11 semiconductors with no atom heavier than tellurium, r²SCAN's split-off energies were typically 5% under the measured ones (in Carrier and Wei, arXiv:cond-mat/0403409), while its gaps are usually too narrow, and its spin splittings have had only one test against measurement (Sakano et al., arXiv:1205.3005)."}, "notes": ["The bands, and so the gap, were made self-consistent with spin–orbit coupling, with no atom moved.", "Coordinates of k are in the reciprocal axes of the conventional cell.", "The remaining notes are on the crystal's structure and ground state.", "The gap in r²SCAN is typically 20 to 30% too narrow, by our tests."], "values": {"r²SCAN_gap_without_the_coupling_eV": 2.56, "r²SCAN_gap_with_the_coupling_eV": 2.52, "valence_top_at": "near k = (0.67, 0, 0)", "conduction_bottom_at": "near k = (0, 0, 0.25)", "valence_spin_splitting_meV": 36, "conduction_spin_splitting_meV": 0}, "structure": {"cell": {"a": 9.417, "b": 11.947, "c": 5.748}, "sites": [["Th", "4a", 0, 0.1015, 0], ["Th", "8b", 0.2002, 0.3959, 0.0258], ["W", "4a", 0, 0.3055, 0.566], ["N", "4a", 0, 0.2895, 0.2371], ["N", "4a", 0, 0.4504, 0.6817], ["N", "8b", 0.1518, 0.2412, 0.7231], ["N", "8b", 0.1593, 0.008, 0.2672]], "relaxed_in": "r²SCAN", "starting_structure": "a calculated one from the Open Quantum Materials Database"}, "ground_state": {"method": "r²SCAN", "program": "dft", "energy_above_hull_meV_per_atom": 0, "magnetic_order": "none"}, "notes_on_the_results": {"notes": ["Without the coupling, neither edge is a threefold level that lies clear of the other bands, so no split-off energy is given.", "Spins at the valence edge: the band's two branches lie 36 meV apart, with their spins along [0 1 0]. The edge is a valley away from the k-points at which time reversal makes them meet, so it has no linear coefficient. Of such points the band comes nearest to the edge at the zone-boundary point k = (0, 1, 0), 24 meV lower, near which its branches part by 2αk, with α of 0.13 eV Å along [1 0 0] and next to nothing across it.", "Spins at the conduction edge: the band's two branches lie within 1 meV of each other. The edge is a valley away from the k-points at which time reversal makes them meet, so it has no linear coefficient. Of such points the band comes nearest to the edge at Γ, 39 meV higher, near which its branches part by 2αk, with α of 0.13 eV Å along [1 0 0] and next to nothing across it."]}, "run_times": {"this_property": ["r²SCAN+SOC single point with band energies (20 atoms, 32 k-points, with a search for the band edges over many further k-points): 53 s on 16 vCPUs (AMD EPYC)."]}}